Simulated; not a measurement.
{"formula": "CaFe2NpO6", "space_group": "P1", "property": "relaxed structure and formation energy", "method": {"name": "r²SCAN+U (U = 2.5 eV on Fe)", "program": "dft", "known_error": "On oxides and halides with a U in our tests, it missed measured formation enthalpies by 0.03 eV per atom and volumes by 1% on average."}, "notes": ["A learned potential took the relaxation's first steps, and DFT finished it. No distortion of lower symmetry was looked for, except any that an order of spins or orbitals brings, so the crystal may be unstable against one.", "The values with spin–orbit coupling rest on a further run, with no atom moved and the spins started along c. All the others leave it out. With Pa to Cm we haven't tested the coupling's effect on the formation energy against measurement, and it can differ much between functionals and between programs.", "The hull is built from a list of measured and predicted phases of these elements, in the same method. Most of those were relaxed by a learned potential and then loosely by DFT, which in a few left the potential's cell as it was.", "The energies of the metals with a U, and of O₂, F₂ and Cl₂, each have a shift that is fitted to measured formation enthalpies.", "A label such as Fe1 counts that element's sites, in the structure's order.", "The formation energy is relative to fcc Ca, Fe's fitted energy, α-Np and O₂'s fitted energy.", "Our list of phases has no other structure of this formula, so none was compared.", "A partly filled 5f shell has several states in r²SCAN, and a calculation can end in one that is up to 0.1 eV per atom above the lowest, with another gap and another ranking of the magnetic orders.", "The moments on neptunium are the spins alone, without the orbital moment, which opposes the spin and is usually as large or larger. The real moments on neptunium, and their order, may be quite different, or they may vanish.", "Neptunium has no stable isotope, so this crystal is radioactive.", "With spin–orbit coupling a gap in r²SCAN+U is usually too narrow, so it needn't be nearer the real one than the gap without.", "r²SCAN+U can choose the wrong magnetic order, or give one to a crystal that really has none."], "caution": "Some of these results are doubtful; see the notes after them.", "values": {"formation_energy_eV_per_atom": -2.553, "energy_above_hull_meV_per_atom": 118, "band_gap_eV": 1.07, "gap_is_direct": false, "least_direct_gap_eV": 1.1, "density_g_per_cm3": 6.32, "volume_Å3_per_atom": 12.74, "magnetic_order": "ferrimagnetic", "kind_of_order_is_decided_in_this_method": true, "net_moment_μB_per_formula_unit": 1.0, "formation_energy_with_spin_orbit_eV_per_atom": -2.58, "band_gap_with_spin_orbit_eV": 0.92, "dimensions_of_bonding": 3, "is_polar": true, "nearest_neighbours_Å": {"Fe–O": 1.99, "Np–O": 2.02, "Ca–O": 2.26}, "neighbours": {"Ca": "6 O at 2.26 to 2.43 Å [CaO₆ octahedron, angles 77 to 106°]", "Fe1": "6 O (4 at 1.99 to 2.13 and 2 at 2.41 to 2.45 Å) [FeO₆ octahedron, uneven bonds, angles 70 to 104°]", "Fe2": "6 O at 2.00 to 2.47 Å [FeO₆ octahedron, uneven bonds, angles 77 to 103°]", "Np": "6 O at 2.02 to 2.14 Å [NpO₆ octahedron, angles 82 to 101°]", "O1, O3 and O4": "1 Np at 2.09 to 2.14 Å, 2 Fe at 2.08 to 2.21 Å and 1 Ca at 2.29 to 2.39 Å", "O2, O5 and O6": "1 Np at 2.02 to 2.08 Å, 2 Fe (1 at 1.99 to 2.11 and 1 at 2.41 to 2.47 Å) and 1 Ca at 2.26 to 2.43 Å"}, "shortest_distances_of_other_pairs_Å": {"Fe–Np": 3.04, "Ca–Fe": 3.04, "Fe–Fe": 3.77, "Ca–Np": 3.85}, "lowest_mixture_of_other_formulas": [{"formula": "CaFe2O4", "space_group": "Pnma", "share_of_atoms": 0.7, "formation_energy_eV_per_atom": -2.192, "structure_is_from": "the Materials Project"}, {"formula": "NpO2", "space_group": "Fm-3m", "share_of_atoms": 0.3, "formation_energy_eV_per_atom": -3.787, "structure_is_from": "the Materials Project"}], "energy_above_that_mixture_meV_per_atom": 118}, "structure": {"cell": {"a": 5.417, "b": 5.483, "c": 5.755, "alpha": 90.43, "beta": 116.47, "gamma": 119.48}, "sites": [["Ca", "1a", 0, 0, 0], ["Fe", "1a", 0.566, 0.2748, 0.8499], ["Fe", "1a", 0.5983, 0.8191, 0.3834], ["Np", "1a", 0.982, 0.49, 0.4662], ["O", "1a", 0.0979, 0.2116, 0.6646], ["O", "1a", 0.1175, 0.436, 0.2041], ["O", "1a", 0.4665, 0.8843, 0.661], ["O", "1a", 0.5231, 0.105, 0.1716], ["O", "1a", 0.7792, 0.6883, 0.2105], ["O", "1a", 0.7935, 0.5562, 0.6858]], "relaxed_in": "r²SCAN+U (U = 2.5 eV on Fe)", "before_relaxation": {"source": "a calculated one from the Alexandria database", "space_group": "P1", "cell": {"a": 5.505, "b": 5.532, "c": 5.848, "alpha": 90.02, "beta": 117.01, "gamma": 119.74}, "sites": [["Ca", "1a", 0, 0, 0], ["Fe", "1a", 0.5656, 0.2764, 0.8488], ["Fe", "1a", 0.5956, 0.8094, 0.386], ["Np", "1a", 0.979, 0.4878, 0.4646], ["O", "1a", 0.0964, 0.2141, 0.6667], ["O", "1a", 0.1104, 0.4299, 0.2033], ["O", "1a", 0.4586, 0.8775, 0.6639], ["O", "1a", 0.5226, 0.1059, 0.1786], ["O", "1a", 0.7833, 0.6877, 0.2106], ["O", "1a", 0.794, 0.5603, 0.681]]}}, "notes_on_the_results": {"notes": ["Through its 6 O, Ca shares a face with 1 Fe, edges with 3 Fe, and corners with 3 Fe and 6 Np. Through its 6 O, Fe1 shares a face with 1 Np, edges with 3 Ca, and corners with 6 Fe (Fe–O–Fe 128 to 141°) and 3 Np. Through its 6 O, Fe2 shares a face with 1 Ca, edges with 3 Np, and corners with 3 Ca and 6 Fe (Fe–O–Fe 128 to 141°). Through its 6 O, Np shares a face with 1 Fe, edges with 3 Fe, and corners with 6 Ca and 3 Fe.", "Occupations of the d shells' natural orbitals, out of 1 for each spin, with U = 2.5 eV on Fe: Fe1, majority 1.00, 0.99 × 3, 0.98 and minority 0.96, 0.14, 0.08, 0.05, 0.04; Fe2, majority 1.00 × 2, 0.99 × 2, 0.98 and minority 0.90, 0.15, 0.09, 0.05, 0.04.", "The electrons with a U may settle in several states, and this is the lowest that a search found in this cell.", "The band gap is indirect, from a point near k = (0.37, −0.12, 0.29) to the zone-boundary point k = (0, 0, 0.5). Both edges of the gap belong to the majority spin. The least direct gap within one spin lies at a point near k = (0.26, −0.08, 0.34). r²SCAN puts the filled 5f levels of neptunium too high and the empty ones too low, so the real gap may be much wider than r²SCAN's, as it was by 1.5 to 2 eV in our tests of three dioxides. Here k is in the reciprocal axes of the conventional cell."]}, "run_times": {"relaxation_and_ground_state": ["The learned potential PET-OMat, first guess at the structure, which DFT may not use (10 atoms): 12 s on 4 vCPUs (AMD EPYC).", "r²SCAN+U single point, 12 runs (10 atoms): from 48 s (80 k-points, light settings) to 4.1 min (100 k-points, spin-polarised) on 4 vCPUs (Intel Xeon), summing to 23 min.", "r²SCAN+U single point, 31 runs (spin-polarised): from 19 s (20 atoms, 40 k-points, light settings) to 2.3 min (10 atoms, 7×7×7 k-mesh) on 16 vCPUs (Intel Xeon), summing to 20 min.", "r²SCAN+U search for the lowest filling of the orbitals, 2 runs (10 atoms, 3×3×3 k-mesh, spin-polarised, light settings): 64 s to 2.9 min each on 4 vCPUs (Intel Xeon).", "r²SCAN+U relaxation, 2 runs (10 atoms, spin-polarised): 3.9 min (80 k-points, 8 steps) and 6.6 min (100 k-points, 17 steps) on 16 vCPUs (Intel Xeon).", "r²SCAN+U single point with band energies, 3 runs (10 atoms, 7×7×7 k-mesh, spin-polarised): from 66 s (bands at 15 k-points) to 2.6 min (bands at 262 k-points) on 16 vCPUs (Intel Xeon), summing to 5.3 min.", "r²SCAN+U single point with band energies (10 atoms, 48 k-points, bands at 23 k-points, spin-polarised): 90 s on 4 vCPUs (Intel Xeon).", "r²SCAN+U+SOC single point with band energies, 2 runs (10 atoms, 48 k-points): 2.1 min (bands at 23 k-points) and 10 min (with a search for the band edges over many further k-points) on 16 vCPUs (Intel Xeon).", "Together these used 15 vCPU-hours."]}}